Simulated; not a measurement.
{"series": "on α-cristobalite SiO₂(101) with 4.9 single silanols per nm²: first SiH₂(NEt₂)₂ binds at O–H and loses NEt₂ as HNEt₂; and in this step HY replaces the grafted group's H with Y, releasing H₂", "what_changes": "the molecule HY", "about": "These values are gathered from the members' own records, and the series may have further members that aren't given here. A pair of members is compared in the methods that have both. The methods disagree on it if two put it in opposite orders, each by more than any stated margin, and it's otherwise too close to tell if one is within that margin. Signs are counted likewise. A percentage is null where the mean size is within the margin. Agreement between methods doesn't show that they're right.", "quantities": [{"quantity": "the barrier from the lowest earlier minimum on the surface to the saddle, in eV", "methods_and_checks": ["Plane-wave PAW DFT on slabs in VASP 6.6.1, with no zero-point terms. A learned potential proposed the structures, r²SCAN+rVV10 converged them, and any other method is a single point on those. This sort of step missed our check against measurements. Against 4 measured apparent activation energies, of silanes with silica's OH and of water with Al–CH₃, with zero-point terms added, r²SCAN+rVV10 was off by 0.27 eV on average (31% of their mean size), and too low in 2. On the same structures the error was 0.26 eV (30%) in HSE06-D3(BJ), 0.28 eV (33%) in rev-vdW-DF2, 0.48 eV (56%) in RPBE. Of 5 differences over 0.3 eV between those cases, r²SCAN+rVV10 had the right sign in 3, and was off by 0.45 eV (55%) on average. One reference was measured in supercritical CO₂, and one is our slope through two measured rates. No barrier of a metal precursor, or on a nitride, was checked. As a rough test of energies, one molecule's ligand exchanges in r²SCAN+rVV10 released this share of a whole cycle's measured heat, which includes the film's condensation: 72% for Al₂O₃. These checks, and any counts of repeated searches, are from calculations in our DFT code, another code. On our DFT code's structures for 81 cases, VASP's barriers and energies differed from that code's by a mean 0.016 eV in r²SCAN+rVV10 (1.4% of their mean size), by 0.009 eV or less in HSE06-D3(BJ) and RPBE (under 1%), and by 0.031 eV in rev-vdW-DF2 (3%). In the 38 quickest of 64 cases that were repeated whole, r²SCAN+rVV10's values differed by a median 0.013 eV (1%). But three of those searches ended with another path or site, and had values up to fourfold, or 1.5 eV, apart. RPBE has no dispersion term, so can put a state that dispersion binds, as it does a large adsorbed molecule, far too high. The methods' agreement is therefore also counted without it. A value “on a cluster” is a hybrid's on the slab, corrected to the named method on a cluster that is cut from it, and so isn't independent of that hybrid's."], "members": [{"member": "H₂O", "note": "Its own record lists a doubt.", "r²SCAN+rVV10": 1.45, "CCSD(T) on a cluster": 1.85, "HSE06-D3(BJ)": 1.59, "rev-vdW-DF2": 1.47, "RPBE": 1.66, "ωB97M-V on a cluster": 1.78}, {"member": "NH₃", "note": "Its own record lists a doubt.", "r²SCAN+rVV10": 1.36, "CCSD(T) on a cluster": 1.64, "HSE06-D3(BJ)": 1.42, "rev-vdW-DF2": 1.35, "RPBE": 1.53, "ωB97M-V on a cluster": 1.55}], "agreement": {"margin": 0.03, "all methods but CCSD(T) on a cluster and RPBE and ωB97M-V on a cluster": {"on_each_member's_sign": {"agree": 2, "disagree": 0}, "on_each_pair's_order": {"agree": 1, "disagree": 0}}, "all methods": {"on_each_member's_sign": {"agree": 2, "disagree": 0}, "on_each_pair's_order": {"agree": 1, "disagree": 0}}, "HSE06-D3(BJ) against r²SCAN+rVV10": {"on_each_member's_sign": {"agree": 2, "disagree": 0}, "on_each_pair's_order": {"agree": 1, "disagree": 0}, "mean_difference": 0.1, "mean_absolute_difference_as_percent_of_the_mean_size": 7.1, "mean_absolute_difference_in_changes_between_members_as_percent_of_their_mean_size": 88.9}, "rev-vdW-DF2 against r²SCAN+rVV10": {"on_each_member's_sign": {"agree": 2, "disagree": 0}, "on_each_pair's_order": {"agree": 1, "disagree": 0}, "mean_difference": 0.005, "mean_absolute_difference_as_percent_of_the_mean_size": 1.1, "mean_absolute_difference_in_changes_between_members_as_percent_of_their_mean_size": 33.3}, "CCSD(T) on a cluster against r²SCAN+rVV10": {"on_each_member's_sign": {"agree": 2, "disagree": 0}, "on_each_pair's_order": {"agree": 1, "disagree": 0}, "mean_difference": 0.34, "mean_absolute_difference_as_percent_of_the_mean_size": 24.2, "mean_absolute_difference_in_changes_between_members_as_percent_of_their_mean_size": 133.3}, "RPBE against r²SCAN+rVV10": {"on_each_member's_sign": {"agree": 2, "disagree": 0}, "on_each_pair's_order": {"agree": 1, "disagree": 0}, "mean_difference": 0.19, "mean_absolute_difference_as_percent_of_the_mean_size": 13.5, "mean_absolute_difference_in_changes_between_members_as_percent_of_their_mean_size": 44.4}, "ωB97M-V on a cluster against r²SCAN+rVV10": {"on_each_member's_sign": {"agree": 2, "disagree": 0}, "on_each_pair's_order": {"agree": 1, "disagree": 0}, "mean_difference": 0.26, "mean_absolute_difference_as_percent_of_the_mean_size": 18.5, "mean_absolute_difference_in_changes_between_members_as_percent_of_their_mean_size": 155.6}}}, {"quantity": "the largest rise on the whole way from the reactants to the products, any desorption included, in eV", "methods_and_checks": ["Plane-wave PAW DFT on slabs in VASP 6.6.1, with no zero-point terms. A learned potential proposed the structures, r²SCAN+rVV10 converged them, and any other method is a single point on those. This sort of step missed our check against measurements. Against 4 measured apparent activation energies, of silanes with silica's OH and of water with Al–CH₃, with zero-point terms added, r²SCAN+rVV10 was off by 0.27 eV on average (31% of their mean size), and too low in 2. On the same structures the error was 0.26 eV (30%) in HSE06-D3(BJ), 0.28 eV (33%) in rev-vdW-DF2, 0.48 eV (56%) in RPBE. Of 5 differences over 0.3 eV between those cases, r²SCAN+rVV10 had the right sign in 3, and was off by 0.45 eV (55%) on average. One reference was measured in supercritical CO₂, and one is our slope through two measured rates. No barrier of a metal precursor, or on a nitride, was checked. As a rough test of energies, one molecule's ligand exchanges in r²SCAN+rVV10 released this share of a whole cycle's measured heat, which includes the film's condensation: 72% for Al₂O₃. These checks, and any counts of repeated searches, are from calculations in our DFT code, another code. On our DFT code's structures for 81 cases, VASP's barriers and energies differed from that code's by a mean 0.016 eV in r²SCAN+rVV10 (1.4% of their mean size), by 0.009 eV or less in HSE06-D3(BJ) and RPBE (under 1%), and by 0.031 eV in rev-vdW-DF2 (3%). In the 38 quickest of 64 cases that were repeated whole, r²SCAN+rVV10's values differed by a median 0.013 eV (1%). But three of those searches ended with another path or site, and had values up to fourfold, or 1.5 eV, apart. RPBE has no dispersion term, so can put a state that dispersion binds, as it does a large adsorbed molecule, far too high. The methods' agreement is therefore also counted without it. A value “on a cluster” is a hybrid's on the slab, corrected to the named method on a cluster that is cut from it, and so isn't independent of that hybrid's."], "members": [{"member": "H₂O", "note": "Its own record lists a doubt.", "r²SCAN+rVV10": 1.45, "CCSD(T) on a cluster": 1.85, "HSE06-D3(BJ)": 1.59, "rev-vdW-DF2": 1.47, "RPBE": 1.66, "ωB97M-V on a cluster": 1.78}, {"member": "NH₃", "note": "Its own record lists a doubt.", "r²SCAN+rVV10": 1.36, "CCSD(T) on a cluster": 1.64, "HSE06-D3(BJ)": 1.42, "rev-vdW-DF2": 1.35, "RPBE": 1.53, "ωB97M-V on a cluster": 1.55}], "agreement": {"margin": 0.03, "all methods but CCSD(T) on a cluster and RPBE and ωB97M-V on a cluster": {"on_each_member's_sign": {"agree": 2, "disagree": 0}, "on_each_pair's_order": {"agree": 1, "disagree": 0}}, "all methods": {"on_each_member's_sign": {"agree": 2, "disagree": 0}, "on_each_pair's_order": {"agree": 1, "disagree": 0}}, "HSE06-D3(BJ) against r²SCAN+rVV10": {"on_each_member's_sign": {"agree": 2, "disagree": 0}, "on_each_pair's_order": {"agree": 1, "disagree": 0}, "mean_difference": 0.1, "mean_absolute_difference_as_percent_of_the_mean_size": 7.1, "mean_absolute_difference_in_changes_between_members_as_percent_of_their_mean_size": 88.9}, "rev-vdW-DF2 against r²SCAN+rVV10": {"on_each_member's_sign": {"agree": 2, "disagree": 0}, "on_each_pair's_order": {"agree": 1, "disagree": 0}, "mean_difference": 0.005, "mean_absolute_difference_as_percent_of_the_mean_size": 1.1, "mean_absolute_difference_in_changes_between_members_as_percent_of_their_mean_size": 33.3}, "CCSD(T) on a cluster against r²SCAN+rVV10": {"on_each_member's_sign": {"agree": 2, "disagree": 0}, "on_each_pair's_order": {"agree": 1, "disagree": 0}, "mean_difference": 0.34, "mean_absolute_difference_as_percent_of_the_mean_size": 24.2, "mean_absolute_difference_in_changes_between_members_as_percent_of_their_mean_size": 133.3}, "RPBE against r²SCAN+rVV10": {"on_each_member's_sign": {"agree": 2, "disagree": 0}, "on_each_pair's_order": {"agree": 1, "disagree": 0}, "mean_difference": 0.19, "mean_absolute_difference_as_percent_of_the_mean_size": 13.5, "mean_absolute_difference_in_changes_between_members_as_percent_of_their_mean_size": 44.4}, "ωB97M-V on a cluster against r²SCAN+rVV10": {"on_each_member's_sign": {"agree": 2, "disagree": 0}, "on_each_pair's_order": {"agree": 1, "disagree": 0}, "mean_difference": 0.26, "mean_absolute_difference_as_percent_of_the_mean_size": 18.5, "mean_absolute_difference_in_changes_between_members_as_percent_of_their_mean_size": 155.6}}}, {"quantity": "the saddle's energy from the gas, in eV", "methods_and_checks": ["Plane-wave PAW DFT on slabs in VASP 6.6.1, with no zero-point terms. A learned potential proposed the structures, r²SCAN+rVV10 converged them, and any other method is a single point on those. This sort of step missed our check against measurements. Against 4 measured apparent activation energies, of silanes with silica's OH and of water with Al–CH₃, with zero-point terms added, r²SCAN+rVV10 was off by 0.27 eV on average (31% of their mean size), and too low in 2. On the same structures the error was 0.26 eV (30%) in HSE06-D3(BJ), 0.28 eV (33%) in rev-vdW-DF2, 0.48 eV (56%) in RPBE. Of 5 differences over 0.3 eV between those cases, r²SCAN+rVV10 had the right sign in 3, and was off by 0.45 eV (55%) on average. One reference was measured in supercritical CO₂, and one is our slope through two measured rates. No barrier of a metal precursor, or on a nitride, was checked. As a rough test of energies, one molecule's ligand exchanges in r²SCAN+rVV10 released this share of a whole cycle's measured heat, which includes the film's condensation: 72% for Al₂O₃. These checks, and any counts of repeated searches, are from calculations in our DFT code, another code. On our DFT code's structures for 81 cases, VASP's barriers and energies differed from that code's by a mean 0.016 eV in r²SCAN+rVV10 (1.4% of their mean size), by 0.009 eV or less in HSE06-D3(BJ) and RPBE (under 1%), and by 0.031 eV in rev-vdW-DF2 (3%). In the 38 quickest of 64 cases that were repeated whole, r²SCAN+rVV10's values differed by a median 0.013 eV (1%). But three of those searches ended with another path or site, and had values up to fourfold, or 1.5 eV, apart. RPBE has no dispersion term, so can put a state that dispersion binds, as it does a large adsorbed molecule, far too high. The methods' agreement is therefore also counted without it. A value “on a cluster” is a hybrid's on the slab, corrected to the named method on a cluster that is cut from it, and so isn't independent of that hybrid's."], "members": [{"member": "H₂O", "note": "Its own record lists a doubt.", "r²SCAN+rVV10": 0.7, "CCSD(T) on a cluster": 1.13, "HSE06-D3(BJ)": 0.87, "rev-vdW-DF2": 0.79, "RPBE": 1.34, "ωB97M-V on a cluster": 1.06}, {"member": "NH₃", "note": "Its own record lists a doubt.", "r²SCAN+rVV10": 0.66, "CCSD(T) on a cluster": 0.95, "HSE06-D3(BJ)": 0.72, "rev-vdW-DF2": 0.69, "RPBE": 1.18, "ωB97M-V on a cluster": 0.85}], "agreement": {"margin": 0.03, "all methods but CCSD(T) on a cluster and RPBE and ωB97M-V on a cluster": {"on_each_member's_sign": {"agree": 2, "disagree": 0}, "on_each_pair's_order": {"agree": 1, "disagree": 0}}, "all methods": {"on_each_member's_sign": {"agree": 2, "disagree": 0}, "on_each_pair's_order": {"agree": 1, "disagree": 0}}, "HSE06-D3(BJ) against r²SCAN+rVV10": {"on_each_member's_sign": {"agree": 2, "disagree": 0}, "on_each_pair's_order": {"agree": 1, "disagree": 0}, "mean_difference": 0.115, "mean_absolute_difference_as_percent_of_the_mean_size": 16.9, "mean_absolute_difference_in_changes_between_members_as_percent_of_their_mean_size": 275.0}, "rev-vdW-DF2 against r²SCAN+rVV10": {"on_each_member's_sign": {"agree": 2, "disagree": 0}, "on_each_pair's_order": {"agree": 1, "disagree": 0}, "mean_difference": 0.06, "mean_absolute_difference_as_percent_of_the_mean_size": 8.8, "mean_absolute_difference_in_changes_between_members_as_percent_of_their_mean_size": 150.0}, "CCSD(T) on a cluster against r²SCAN+rVV10": {"on_each_member's_sign": {"agree": 2, "disagree": 0}, "on_each_pair's_order": {"agree": 1, "disagree": 0}, "mean_difference": 0.36, "mean_absolute_difference_as_percent_of_the_mean_size": 52.9, "mean_absolute_difference_in_changes_between_members_as_percent_of_their_mean_size": 350.0}, "RPBE against r²SCAN+rVV10": {"on_each_member's_sign": {"agree": 2, "disagree": 0}, "on_each_pair's_order": {"agree": 1, "disagree": 0}, "mean_difference": 0.58, "mean_absolute_difference_as_percent_of_the_mean_size": 85.3, "mean_absolute_difference_in_changes_between_members_as_percent_of_their_mean_size": 300.0}, "ωB97M-V on a cluster against r²SCAN+rVV10": {"on_each_member's_sign": {"agree": 2, "disagree": 0}, "on_each_pair's_order": {"agree": 1, "disagree": 0}, "mean_difference": 0.275, "mean_absolute_difference_as_percent_of_the_mean_size": 40.4, "mean_absolute_difference_in_changes_between_members_as_percent_of_their_mean_size": 425.0}}}, {"quantity": "the adsorption energy, in eV", "methods_and_checks": ["Plane-wave PAW DFT on slabs in VASP 6.6.1, with no zero-point terms. A learned potential proposed the structures, r²SCAN+rVV10 converged them, and any other method is a single point on those. This sort of step missed our check against measurements. Against 4 measured apparent activation energies, of silanes with silica's OH and of water with Al–CH₃, with zero-point terms added, r²SCAN+rVV10 was off by 0.27 eV on average (31% of their mean size), and too low in 2. On the same structures the error was 0.26 eV (30%) in HSE06-D3(BJ), 0.28 eV (33%) in rev-vdW-DF2, 0.48 eV (56%) in RPBE. Of 5 differences over 0.3 eV between those cases, r²SCAN+rVV10 had the right sign in 3, and was off by 0.45 eV (55%) on average. One reference was measured in supercritical CO₂, and one is our slope through two measured rates. No barrier of a metal precursor, or on a nitride, was checked. As a rough test of energies, one molecule's ligand exchanges in r²SCAN+rVV10 released this share of a whole cycle's measured heat, which includes the film's condensation: 72% for Al₂O₃. These checks, and any counts of repeated searches, are from calculations in our DFT code, another code. On our DFT code's structures for 81 cases, VASP's barriers and energies differed from that code's by a mean 0.016 eV in r²SCAN+rVV10 (1.4% of their mean size), by 0.009 eV or less in HSE06-D3(BJ) and RPBE (under 1%), and by 0.031 eV in rev-vdW-DF2 (3%). In the 38 quickest of 64 cases that were repeated whole, r²SCAN+rVV10's values differed by a median 0.013 eV (1%). But three of those searches ended with another path or site, and had values up to fourfold, or 1.5 eV, apart. RPBE has no dispersion term, so can put a state that dispersion binds, as it does a large adsorbed molecule, far too high. The methods' agreement is therefore also counted without it. A value “on a cluster” is a hybrid's on the slab, corrected to the named method on a cluster that is cut from it, and so isn't independent of that hybrid's."], "members": [{"member": "H₂O", "note": "Its own record lists a doubt.", "r²SCAN+rVV10": -0.75, "CCSD(T) on a cluster": -0.72, "HSE06-D3(BJ)": -0.73, "rev-vdW-DF2": -0.68, "RPBE": -0.33, "ωB97M-V on a cluster": -0.72}, {"member": "NH₃", "note": "Its own record lists a doubt.", "r²SCAN+rVV10": -0.7, "CCSD(T) on a cluster": -0.69, "HSE06-D3(BJ)": -0.69, "rev-vdW-DF2": -0.66, "RPBE": -0.35, "ωB97M-V on a cluster": -0.69}], "agreement": {"margin": 0.03, "all methods but CCSD(T) on a cluster and RPBE and ωB97M-V on a cluster": {"on_each_member's_sign": {"agree": 2, "disagree": 0}, "on_each_pair's_order": {"agree": 0, "disagree": 0, "too_close_to_tell": 1}}, "all methods": {"on_each_member's_sign": {"agree": 2, "disagree": 0}, "on_each_pair's_order": {"agree": 0, "disagree": 0, "too_close_to_tell": 1}}, "HSE06-D3(BJ) against r²SCAN+rVV10": {"on_each_member's_sign": {"agree": 2, "disagree": 0}, "on_each_pair's_order": {"agree": 1, "disagree": 0}, "mean_difference": 0.015, "mean_absolute_difference_as_percent_of_the_mean_size": 2.1, "mean_absolute_difference_in_changes_between_members_as_percent_of_their_mean_size": 20.0}, "rev-vdW-DF2 against r²SCAN+rVV10": {"on_each_member's_sign": {"agree": 2, "disagree": 0}, "on_each_pair's_order": {"agree": 0, "disagree": 0, "too_close_to_tell": 1}, "mean_difference": 0.055, "mean_absolute_difference_as_percent_of_the_mean_size": 7.6, "mean_absolute_difference_in_changes_between_members_as_percent_of_their_mean_size": 60.0}, "CCSD(T) on a cluster against r²SCAN+rVV10": {"on_each_member's_sign": {"agree": 2, "disagree": 0}, "on_each_pair's_order": {"agree": 0, "disagree": 0, "too_close_to_tell": 1}, "mean_difference": 0.02, "mean_absolute_difference_as_percent_of_the_mean_size": 2.8, "mean_absolute_difference_in_changes_between_members_as_percent_of_their_mean_size": 40.0}, "RPBE against r²SCAN+rVV10": {"on_each_member's_sign": {"agree": 2, "disagree": 0}, "on_each_pair's_order": {"agree": 0, "disagree": 0, "too_close_to_tell": 1}, "mean_difference": 0.385, "mean_absolute_difference_as_percent_of_the_mean_size": 53.1, "mean_absolute_difference_in_changes_between_members_as_percent_of_their_mean_size": 140.0}, "ωB97M-V on a cluster against r²SCAN+rVV10": {"on_each_member's_sign": {"agree": 2, "disagree": 0}, "on_each_pair's_order": {"agree": 0, "disagree": 0, "too_close_to_tell": 1}, "mean_difference": 0.02, "mean_absolute_difference_as_percent_of_the_mean_size": 2.8, "mean_absolute_difference_in_changes_between_members_as_percent_of_their_mean_size": 40.0}}}, {"quantity": "the reaction energy, in eV", "methods_and_checks": ["Plane-wave PAW DFT on slabs in VASP 6.6.1, with no zero-point terms. A learned potential proposed the structures, r²SCAN+rVV10 converged them, and any other method is a single point on those. This sort of step missed our check against measurements. Against 4 measured apparent activation energies, of silanes with silica's OH and of water with Al–CH₃, with zero-point terms added, r²SCAN+rVV10 was off by 0.27 eV on average (31% of their mean size), and too low in 2. On the same structures the error was 0.26 eV (30%) in HSE06-D3(BJ), 0.28 eV (33%) in rev-vdW-DF2, 0.48 eV (56%) in RPBE. Of 5 differences over 0.3 eV between those cases, r²SCAN+rVV10 had the right sign in 3, and was off by 0.45 eV (55%) on average. One reference was measured in supercritical CO₂, and one is our slope through two measured rates. No barrier of a metal precursor, or on a nitride, was checked. As a rough test of energies, one molecule's ligand exchanges in r²SCAN+rVV10 released this share of a whole cycle's measured heat, which includes the film's condensation: 72% for Al₂O₃. These checks, and any counts of repeated searches, are from calculations in our DFT code, another code. On our DFT code's structures for 81 cases, VASP's barriers and energies differed from that code's by a mean 0.016 eV in r²SCAN+rVV10 (1.4% of their mean size), by 0.009 eV or less in HSE06-D3(BJ) and RPBE (under 1%), and by 0.031 eV in rev-vdW-DF2 (3%). In the 38 quickest of 64 cases that were repeated whole, r²SCAN+rVV10's values differed by a median 0.013 eV (1%). But three of those searches ended with another path or site, and had values up to fourfold, or 1.5 eV, apart. RPBE has no dispersion term, so can put a state that dispersion binds, as it does a large adsorbed molecule, far too high. The methods' agreement is therefore also counted without it. A value “on a cluster” is a hybrid's on the slab, corrected to the named method on a cluster that is cut from it, and so isn't independent of that hybrid's."], "members": [{"member": "H₂O", "note": "Its own record lists a doubt.", "r²SCAN+rVV10": -1.27, "HSE06-D3(BJ)": -1.13, "rev-vdW-DF2": -1.13, "RPBE": -0.97}, {"member": "NH₃", "note": "Its own record lists a doubt.", "r²SCAN+rVV10": -0.68, "CCSD(T) on a cluster": -0.68, "HSE06-D3(BJ)": -0.62, "rev-vdW-DF2": -0.63, "RPBE": -0.47, "ωB97M-V on a cluster": -0.69}], "agreement": {"margin": 0.03, "all methods but RPBE and CCSD(T) on a cluster and ωB97M-V on a cluster": {"on_each_member's_sign": {"agree": 2, "disagree": 0}, "on_each_pair's_order": {"agree": 1, "disagree": 0}}, "all methods": {"on_each_member's_sign": {"agree": 2, "disagree": 0}, "on_each_pair's_order": {"agree": 1, "disagree": 0}}, "HSE06-D3(BJ) against r²SCAN+rVV10": {"on_each_member's_sign": {"agree": 2, "disagree": 0}, "on_each_pair's_order": {"agree": 1, "disagree": 0}, "mean_difference": 0.1, "mean_absolute_difference_as_percent_of_the_mean_size": 10.3, "mean_absolute_difference_in_changes_between_members_as_percent_of_their_mean_size": 13.6}, "rev-vdW-DF2 against r²SCAN+rVV10": {"on_each_member's_sign": {"agree": 2, "disagree": 0}, "on_each_pair's_order": {"agree": 1, "disagree": 0}, "mean_difference": 0.095, "mean_absolute_difference_as_percent_of_the_mean_size": 9.7, "mean_absolute_difference_in_changes_between_members_as_percent_of_their_mean_size": 15.3}, "RPBE against r²SCAN+rVV10": {"on_each_member's_sign": {"agree": 2, "disagree": 0}, "on_each_pair's_order": {"agree": 1, "disagree": 0}, "mean_difference": 0.255, "mean_absolute_difference_as_percent_of_the_mean_size": 26.2, "mean_absolute_difference_in_changes_between_members_as_percent_of_their_mean_size": 15.3}}}]}